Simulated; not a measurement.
{"formula": "K3As2Te4", "space_group": "C2/c", "property": "relaxed structure and formation energy", "method": {"name": "r²SCAN+rVV10", "program": "dft", "known_error": "On compounds with a large volume per atom in our tests, it missed measured formation enthalpies by 0.06 eV per atom and volumes by 1.7% on average. Its competing phases and elements may have used any of our builds. Put on one zero, their energies agreed within 0.13 meV per atom in nine of ten, but about one magnetic run in fifty ended in another state."}, "notes": ["A learned potential took the relaxation's first steps, and DFT finished it. No distortion of lower symmetry was looked for, except any that an order of spins or orbitals brings, so the crystal may be unstable against one.", "The values with spin–orbit coupling rest on a further run, with no atom moved. All the others leave it out.", "The hull is built from a list of measured and predicted phases of these elements, in the same method. Most of those were relaxed by a learned potential and then loosely by DFT, which in a few left the potential's cell as it was.", "The states at the Fermi level are averaged over about 0.1 eV.", "A label such as K1 counts that element's sites, in the structure's order.", "The formation energy is relative to bcc K, grey As and trigonal Te.", "Our list of phases has no other structure of this formula, so none was compared."], "values": {"formation_energy_eV_per_atom": -0.634, "energy_above_hull_meV_per_atom": 73, "cohesive_energy_eV_per_atom": 2.73, "band_gap_eV": 0.0, "states_at_fermi_level_per_eV_per_atom": 0.36, "unenhanced_sommerfeld_coefficient_mJ_per_K2_per_mol_of_atoms": 0.84, "density_g_per_cm3": 3.68, "volume_Å3_per_atom": 39.03, "magnetic_order": "none", "formation_energy_with_spin_orbit_eV_per_atom": -0.633, "band_gap_with_spin_orbit_eV": 0.0, "states_at_fermi_level_with_spin_orbit_per_eV_per_atom": 0.35, "dimensions_of_bonding": 3, "is_polar": false, "nearest_neighbours_Å": {"As–As": 2.53, "As–Te": 2.56, "K–Te": 3.52}, "neighbours": {"K1": "6 Te (2 at 3.52, 2 at 3.54 and 2 at 3.76 Å)", "K2": "6 Te at 3.52 to 3.66 Å and 1 As at 3.69 Å [1 more As at 3.99 Å]", "As": "1 As at 2.53 Å, 3 Te (1 at 2.56, 1 at 2.61 and 1 at 3.05 Å) and 1 K at 3.69 Å", "Te1": "1 As at 2.56 Å and 5 K at 3.53 to 3.76 Å", "Te2": "2 As at 2.61 and 3.05 Å (155° apart) and 4 K (2 at 3.52, 1 at 3.53 and 1 at 3.62 Å)"}, "lowest_mixture_of_other_formulas": [{"formula": "K2Te3", "space_group": "Pnma", "share_of_atoms": 0.556, "formation_energy_eV_per_atom": -0.858, "structure_is_from": "the Materials Project"}, {"formula": "KAs2Te", "space_group": "P2_1/m", "share_of_atoms": 0.444, "formation_energy_eV_per_atom": -0.518, "structure_is_by_analogy": true}], "energy_above_that_mixture_meV_per_atom": 73}, "structure": {"cell": {"a": 16.009, "b": 9.319, "c": 9.437, "beta": 93.68}, "sites": [["K", "4e", 0, 0.0159, 0.25], ["K", "8f", 0.133, 0.3917, 0.8651], ["As", "8f", 0.2005, 0.1545, 0.5395], ["Te", "8f", 0.059, 0.2816, 0.5059], ["Te", "8f", 0.214, 0.0403, 0.8435]], "relaxed_in": "r²SCAN+rVV10", "before_relaxation": {"source": "a calculated one from the Alexandria database", "space_group": "C2/c", "cell": {"a": 16.522, "b": 9.51, "c": 9.513, "beta": 93.41}, "sites": [["K", "4e", 0, 0.0191, 0.25], ["K", "8f", 0.1348, 0.3877, 0.8712], ["As", "8f", 0.2004, 0.1541, 0.5379], ["Te", "8f", 0.0626, 0.2831, 0.5078], ["Te", "8f", 0.2123, 0.0369, 0.8374]]}}, "notes_on_the_results": {"notes": ["The relaxed crystal is itself among the listed phases, one from Alexandria.", "No lower state came from starting with parallel or opposed spins."]}, "run_times": {"relaxation_and_ground_state": ["The learned potential PET-MAD, first guess at the structure, which DFT may not use (18 atoms): 11 s on 4 vCPUs (Intel Xeon).", "r²SCAN+rVV10 single point, 6 runs (18 atoms): from 25 s (50 k-points, light settings) to 52 s (50 k-points, spin-polarised, light settings) on 4 vCPUs, summing to 3.9 min.", "r²SCAN+rVV10 single point, 4 runs (spin-polarised, light settings): from 17 s (18 atoms, 50 k-points) to 42 s (36 atoms, 32 k-points) on 16 vCPUs (AMD EPYC), summing to 2.3 min.", "r²SCAN+rVV10 relaxation, 2 runs (18 atoms): 17 s (135 k-points, 2 steps) and 27 s (60 k-points, 9 steps) on 16 vCPUs (AMD EPYC).", "r²SCAN+rVV10 single point with band energies (18 atoms, 72 k-points, bands at 106 k-points): 30 s on 16 vCPUs (AMD EPYC).", "r²SCAN+rVV10 single point with density of states (18 atoms, 36 k-points, 288-point k-mesh for the density of states): 18 s on 16 vCPUs (AMD EPYC).", "r²SCAN+rVV10+SOC single point with density of states (18 atoms, 36 k-points, 288-point k-mesh for the density of states): 75 s on 16 vCPUs (AMD EPYC).", "Together these used 98 vCPU-minutes."]}}